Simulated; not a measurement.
{"formula": "CrRuIrGa", "space_group": "F-43m", "property": "effective masses", "method": {"name": "r²SCAN without spin–orbit coupling or phonons, as the bare bands' conductivity masses, averaged over each edge's carriers at 300 K", "program": "The DFT code and BoltzTraP2 26.3.1", "known_error": "Our tests don't cover masses that fail their checks, or that are from a gap under 0.1 eV."}, "notes": ["The magnetic cell is 4 times as large as the crystal's primitive cell. That folds the bands, so the next band can be the same one, brought from another wavevector.", "The remaining notes are on the crystal's structure and ground state.", "r²SCAN can choose the wrong magnetic order, or give one to a crystal that really has none."], "caution": "Some of these results are doubtful; see the notes after them.", "structure": {"cell": {"a": 5.994}, "sites": [["Cr", "4a", 0, 0, 0], ["Ru", "4c", 0.25, 0.25, 0.25], ["Ir", "4d", 0.75, 0.75, 0.75], ["Ga", "4b", 0.5, 0.5, 0.5]], "relaxed_in": "r²SCAN", "starting_structure": "a calculated one from the Alexandria database"}, "values": {"electron_mass_mₑ": null, "hole_mass_mₑ": null}, "ground_state": {"method": "r²SCAN", "program": "dft", "energy_above_hull_meV_per_atom": 0, "magnetic_order": "antiferromagnetic"}, "notes_on_the_results": {"notes": ["Carrier masses, by BoltzTraP2 on the DFT code's bands in r²SCAN without spin–orbit coupling, whose gap is 0.08 eV. They are averaged over the carriers in all of a band edge's valleys at 300 K, with one relaxation time, and over magnetic domains. The figures in these notes are only a guide, and aren't given as values.", "Electrons: 3.47 mₑ in all directions. Their density-of-states mass, with all bands and valleys, is 8.70 mₑ. At the edge's own wavevector, the next band of its spin lies 0.36 eV higher. Among the states within 0.1 eV of the edge, that vertical distance falls to zero.", "Holes: 0.31 mₑ in all directions. Their density-of-states mass, with all bands and valleys, is 0.34 mₑ. At the edge's own wavevector, the next band of its spin lies 0.17 eV lower. Among the states within 0.1 eV of the edge, that vertical distance falls to about 0.10 eV.", "With a gap under 0.1 eV the masses are unsure, since a slight error in the levels could close it, or change a light mass greatly.", "The remaining notes are on the crystal's structure and ground state.", "Calculated moments can open a gap as narrow as this crystal's in one that is really a metal, as r²SCAN's do in TaSe₂, though a real gap may also be wider."]}, "run_times": {"this_property": ["r²SCAN single point with band energies, 7 runs (16 atoms, 1,024 k-points, spin-polarised): from 41 s (bands at 30 k-points) to 2.0 min (bands at 320 k-points) on 16 vCPUs (AMD EPYC), summing to 9.0 min.", "BoltzTraP2, band interpolation and Boltzmann transport (16 atoms, 22 bands, 507 irreducible k-points): 23 s on 4 vCPUs (AMD EPYC).", "Together these used 2.4 vCPU-hours."]}}